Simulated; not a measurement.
{"material": "amorphous Hf₀.₉Ta₀.₁O₁.₄₉N₀.₃₇ on GaN", "family": "amorphous insulators on GaN and silicon carbide", "design": {"channel": "GaN", "host": "Hf", "guest": "Ta", "share": 0.1, "nitrogen": 0.2}, "what": "one periodic stack of amorphous Hf₀.₉Ta₀.₁O₁.₄₉N₀.₃₇ and GaN(0001), with two interfaces", "formula": "Ga120Hf34Ta4H18N136O63", "method": "Quenched from the melt with the learned potential PET-MAD, and partly relaxed in r²SCAN with the channel's inner planes held. The barriers use this stack's line-up, HSE06 edges for the channel, and dielectric-dependent PBE0 edges for the vibrating glass. The channel is two mirrored halves, whose backs are capped with hydrogen and face each other across a gap.", "check_against_measurements": {"summary": "Barriers for holes were compared with 18 photoemission values from three groups, mostly of simple oxides on GaN. A change of insulator within one group's values was 0.63 eV off, against 1.03 eV for predicting no change, but among the metal oxides alone it was hardly better than predicting no change. Barriers for electrons failed the same check (1.6 eV off, no better than no change), and oxynitrides, the interface's own dipole and the other properties are unchecked.", "properties": {"barrier for holes": {"bar": "missed, with an error in a change of 0.63 eV, where 0.5 was allowed and predicting no change gives 1.03", "least_change_taken_as_resolved": "0.65 eV"}}, "failed": {"barrier for electrons": "an error in a change of 1.63 eV, against a bar of 0.50 and 1.60 for predicting no change"}}, "known_limit": "Against 12 measured cases on GaN and SiC, ten of this method's conduction edges were within about 0.8 eV, as often high as low. MgO's was about 3 eV too low, and that of an oxide of Al and Ti 1.5 eV too high. So a change in the barrier for electrons between insulators was no better than predicting none.", "caveats": ["By our own rule, a cell is partly crystallised if its cations' strongest Bragg peak is over half a perfect crystal's. Glassy ones have 0.15 to 0.4 of it, and some lie between.", "The hybrid's gaps of these glasses can miss those of real films by about 2 eV either way. Silica's is 9.9 eV against a measured 8.9 (Afanas'ev and Stesmans, 2000), and MgO's barriers on GaN are 2.3 eV for holes and 0.1 for electrons, against a measured 1.2 and 2.8 (Supardan and colleagues, 2019)."], "against_photoemission": "This very pair wasn't compared. In the check's HfO₂ on GaN, the barrier for holes is 0.31 eV above the median of 2 series of measurements (whose values span 1.3 eV). Nitrogen moves the valence edge, and this design may miss by another amount.", "quench_ps": 13.8, "partly_crystallised": false, "strongest_bragg_peak_of_the_cations": 0.318, "barriers_ev": {"electrons": 0.864, "holes": 0.558}, "r2scan_gap_at_one_k_point_ev": 2.086, "largest_force_left_ev_angstrom": 0.135, "structure_from_learned_potential": {"lattice_angstrom": [[9.567, 5.524, 0.0], [-9.567, 5.524, 0.0], [0.0, 0.0, 44.602]], "sites_fractional": [["Ga", 0.9981, 0.4965, 0.6301], ["Ga", 0.1662, 0.8322, 0.6298], ["Ga", 0.9966, 0.9936, 0.6312], ["Ga", 0.1639, 0.3323, 0.628], ["Ga", 0.3324, 0.6654, 0.6274], ["Ga", 0.337, 0.1646, 0.6306], ["Ga", 0.4946, 0.4978, 0.6265], ["Ga", 0.6658, 0.8294, 0.6269], ["Ga", 0.4967, 0.9974, 0.6247], ["Ga", 0.6698, 0.333, 0.6322], ["Ga", 0.8292, 0.6622, 0.6299], ["Ga", 0.8298, 0.1589, 0.6283], ["N", 0.1635, 0.6639, 0.6153], ["N", 0.3279, 0.9974, 0.6133], ["N", 0.1662, 0.1632, 0.6172], ["N", 0.3281, 0.4974, 0.6131], ["N", 0.4996, 0.8299, 0.6135], ["N", 0.5021, 0.3326, 0.6156], ["N", 0.6643, 0.6627, 0.6134], ["N", 0.8341, 0.9962, 0.6142], ["N", 0.6675, 0.1662, 0.6146], ["N", 0.8331, 0.497, 0.6151], ["N", 0.9981, 0.8295, 0.6157], ["N", 0.9951, 0.3289, 0.6147], ["Ga", 0.1656, 0.6664, 0.5711], ["Ga", 0.3314, 0.9997, 0.5703], ["Ga", 0.1668, 0.1657, 0.5719], ["Ga", 0.3326, 0.4997, 0.5699], ["Ga", 0.5001, 0.8325, 0.57], ["Ga", 0.5009, 0.3327, 0.5714], ["Ga", 0.6671, 0.6662, 0.5703], ["Ga", 0.8342, 0.9999, 0.5706], ["Ga", 0.6678, 0.1681, 0.5708], ["Ga", 0.833, 0.4993, 0.5715], ["Ga", 0.9997, 0.8328, 0.5716], ["Ga", 0.9992, 0.3333, 0.5709], ["N", 0.0, 0.5, 0.5565], ["N", 0.1667, 0.8333, 0.5565], ["N", 0.0, 0.0, 0.5565], ["N", 0.1667, 0.3333, 0.5565], ["N", 0.3333, 0.6667, 0.5565], ["N", 0.3333, 0.1667, 0.5565], ["N", 0.5, 0.5, 0.5565], ["N", 0.6667, 0.8333, 0.5565], ["N", 0.5, 0.0, 0.5565], ["N", 0.6667, 0.3333, 0.5565], ["N", 0.8333, 0.6667, 0.5565], ["N", 0.8333, 0.1667, 0.5565], ["Ga", 0.0, 0.5, 0.5126], ["Ga", 0.1667, 0.8333, 0.5126], ["Ga", 0.0, 0.0, 0.5126], ["Ga", 0.1667, 0.3333, 0.5126], ["Ga", 0.3333, 0.6667, 0.5126], ["Ga", 0.3333, 0.1667, 0.5126], ["Ga", 0.5, 0.5, 0.5126], ["Ga", 0.6667, 0.8333, 0.5126], ["Ga", 0.5, 0.0, 0.5126], ["Ga", 0.6667, 0.3333, 0.5126], ["Ga", 0.8333, 0.6667, 0.5126], ["Ga", 0.8333, 0.1667, 0.5126], ["N", 0.1667, 0.6667, 0.4982], ["N", 0.3333, 1.0, 0.4982], ["N", 0.1667, 0.1667, 0.4982], ["N", 0.3333, 0.5, 0.4982], ["N", 0.5, 0.8333, 0.4982], ["N", 0.5, 0.3333, 0.4982], ["N", 0.6667, 0.6667, 0.4982], ["N", 0.8333, 1.0, 0.4982], ["N", 0.6667, 0.1667, 0.4982], ["N", 0.8333, 0.5, 0.4982], ["N", 0.0, 0.8333, 0.4982], ["N", 1.0, 0.3333, 0.4982], ["Ga", 0.1667, 0.6667, 0.4544], ["Ga", 0.3333, 1.0, 0.4544], ["Ga", 0.1667, 0.1667, 0.4544], ["Ga", 0.3333, 0.5, 0.4544], ["Ga", 0.5, 0.8333, 0.4544], ["Ga", 0.5, 0.3333, 0.4544], ["Ga", 0.6667, 0.6667, 0.4544], ["Ga", 0.8333, 1.0, 0.4544], ["Ga", 0.6667, 0.1667, 0.4544], ["Ga", 0.8333, 0.5, 0.4544], ["Ga", 0.0, 0.8333, 0.4544], ["Ga", 1.0, 0.3333, 0.4544], ["N", 0.0, 0.5, 0.44], ["N", 0.1667, 0.8333, 0.44], ["N", 0.0, 0.0, 0.44], ["N", 0.1667, 0.3333, 0.44], ["N", 0.3333, 0.6667, 0.44], ["N", 0.3333, 0.1667, 0.44], ["N", 0.5, 0.5, 0.44], ["N", 0.6667, 0.8333, 0.44], ["N", 0.5, 0.0, 0.44], ["N", 0.6667, 0.3333, 0.44], ["N", 0.8333, 0.6667, 0.44], ["N", 0.8333, 0.1667, 0.44], ["Ga", 0.0, 0.5, 0.3961], ["Ga", 0.1667, 0.8333, 0.3961], ["Ga", 0.0, 0.0, 0.3961], ["Ga", 0.1667, 0.3333, 0.3961], ["Ga", 0.3333, 0.6667, 0.3961], ["Ga", 0.3333, 0.1667, 0.3961], ["Ga", 0.5, 0.5, 0.3961], ["Ga", 0.6667, 0.8333, 0.3961], ["Ga", 0.5, 0.0, 0.3961], ["Ga", 0.6667, 0.3333, 0.3961], ["Ga", 0.8333, 0.6667, 0.3961], ["Ga", 0.8333, 0.1667, 0.3961], ["N", 0.1667, 0.6667, 0.3818], ["N", 0.3333, 1.0, 0.3818], ["N", 0.1667, 0.1667, 0.3818], ["N", 0.3333, 0.5, 0.3818], ["N", 0.5, 0.8333, 0.3818], ["N", 0.5, 0.3333, 0.3818], ["N", 0.6667, 0.6667, 0.3818], ["N", 0.8333, 1.0, 0.3818], ["N", 0.6667, 0.1667, 0.3818], ["N", 0.8333, 0.5, 0.3818], ["N", 0.0, 0.8333, 0.3818], ["N", 1.0, 0.3333, 0.3818], ["H", 0.3333, 1.0, 0.3589], ["H", 0.1667, 0.1667, 0.3589], ["H", 0.3333, 0.5, 0.3589], ["H", 0.5, 0.8333, 0.3589], ["H", 0.6667, 0.6667, 0.3589], ["H", 0.6667, 0.1667, 0.3589], ["H", 0.8333, 0.5, 0.3589], ["H", 0.0, 0.8333, 0.3589], ["H", 1.0, 0.3333, 0.3589], ["Ga", 0.0021, 0.5005, 0.0004], ["Ga", 0.1655, 0.8331, 0.0003], ["Ga", 0.9989, 0.0003, 0.0009], ["Ga", 0.1673, 0.329, 0.999], ["Ga", 0.3349, 0.6681, 0.9994], ["Ga", 0.3298, 0.1648, 0.9981], ["Ga", 0.4987, 0.4986, 0.0041], ["Ga", 0.6664, 0.8334, 0.0006], ["Ga", 0.4987, 0.0006, 0.0014], ["Ga", 0.6654, 0.3359, 0.0001], ["Ga", 0.8331, 0.6695, 0.9999], ["Ga", 0.835, 0.1678, 0.002], ["N", 0.1671, 0.6664, 0.0148], ["N", 0.3326, 0.0008, 0.014], ["N", 0.1674, 0.1657, 0.0148], ["N", 0.33, 0.4985, 0.0148], ["N", 0.4996, 0.8349, 0.0146], ["N", 0.4969, 0.3287, 0.0149], ["N", 0.6665, 0.6684, 0.0153], ["N", 0.833, 0.0007, 0.015], ["N", 0.6673, 0.1695, 0.0141], ["N", 0.834, 0.5007, 0.0135], ["N", 0.9989, 0.8335, 0.0143], ["N", 0.0024, 0.3336, 0.0142], ["Ga", 0.1671, 0.6666, 0.0582], ["Ga", 0.3329, 0.0002, 0.058], ["Ga", 0.1674, 0.167, 0.0582], ["Ga", 0.3321, 0.4998, 0.0584], ["Ga", 0.4996, 0.8331, 0.0583], ["Ga", 0.4991, 0.3315, 0.0585], ["Ga", 0.6673, 0.6676, 0.0587], ["Ga", 0.8335, 0.9999, 0.0586], ["Ga", 0.6667, 0.1672, 0.0584], ["Ga", 0.8336, 0.5002, 0.0579], ["Ga", 0.0, 0.8334, 0.0581], ["Ga", 0.0012, 0.3339, 0.0582], ["N", 0.0, 0.5, 0.0726], ["N", 0.1667, 0.8333, 0.0726], ["N", 0.0, 0.0, 0.0726], ["N", 0.1667, 0.3333, 0.0726], ["N", 0.3333, 0.6667, 0.0726], ["N", 0.3333, 0.1667, 0.0726], ["N", 0.5, 0.5, 0.0726], ["N", 0.6667, 0.8333, 0.0726], ["N", 0.5, 0.0, 0.0726], ["N", 0.6667, 0.3333, 0.0726], ["N", 0.8333, 0.6667, 0.0726], ["N", 0.8333, 0.1667, 0.0726], ["Ga", 0.0, 0.5, 0.1165], ["Ga", 0.1667, 0.8333, 0.1165], ["Ga", 0.0, 0.0, 0.1165], ["Ga", 0.1667, 0.3333, 0.1165], ["Ga", 0.3333, 0.6667, 0.1165], ["Ga", 0.3333, 0.1667, 0.1165], ["Ga", 0.5, 0.5, 0.1165], ["Ga", 0.6667, 0.8333, 0.1165], ["Ga", 0.5, 0.0, 0.1165], ["Ga", 0.6667, 0.3333, 0.1165], ["Ga", 0.8333, 0.6667, 0.1165], ["Ga", 0.8333, 0.1667, 0.1165], ["N", 0.1667, 0.6667, 0.1308], ["N", 0.3333, 1.0, 0.1308], ["N", 0.1667, 0.1667, 0.1308], ["N", 0.3333, 0.5, 0.1308], ["N", 0.5, 0.8333, 0.1308], ["N", 0.5, 0.3333, 0.1308], ["N", 0.6667, 0.6667, 0.1308], ["N", 0.8333, 1.0, 0.1308], ["N", 0.6667, 0.1667, 0.1308], ["N", 0.8333, 0.5, 0.1308], ["N", 0.0, 0.8333, 0.1308], ["N", 1.0, 0.3333, 0.1308], ["Ga", 0.1667, 0.6667, 0.1747], ["Ga", 0.3333, 1.0, 0.1747], ["Ga", 0.1667, 0.1667, 0.1747], ["Ga", 0.3333, 0.5, 0.1747], ["Ga", 0.5, 0.8333, 0.1747], ["Ga", 0.5, 0.3333, 0.1747], ["Ga", 0.6667, 0.6667, 0.1747], ["Ga", 0.8333, 1.0, 0.1747], ["Ga", 0.6667, 0.1667, 0.1747], ["Ga", 0.8333, 0.5, 0.1747], ["Ga", 0.0, 0.8333, 0.1747], ["Ga", 1.0, 0.3333, 0.1747], ["N", 0.0, 0.5, 0.189], ["N", 0.1667, 0.8333, 0.189], ["N", 0.0, 0.0, 0.189], ["N", 0.1667, 0.3333, 0.189], ["N", 0.3333, 0.6667, 0.189], ["N", 0.3333, 0.1667, 0.189], ["N", 0.5, 0.5, 0.189], ["N", 0.6667, 0.8333, 0.189], ["N", 0.5, 0.0, 0.189], ["N", 0.6667, 0.3333, 0.189], ["N", 0.8333, 0.6667, 0.189], ["N", 0.8333, 0.1667, 0.189], ["Ga", 0.0, 0.5, 0.2329], ["Ga", 0.1667, 0.8333, 0.2329], ["Ga", 0.0, 0.0, 0.2329], ["Ga", 0.1667, 0.3333, 0.2329], ["Ga", 0.3333, 0.6667, 0.2329], ["Ga", 0.3333, 0.1667, 0.2329], ["Ga", 0.5, 0.5, 0.2329], ["Ga", 0.6667, 0.8333, 0.2329], ["Ga", 0.5, 0.0, 0.2329], ["Ga", 0.6667, 0.3333, 0.2329], ["Ga", 0.8333, 0.6667, 0.2329], ["Ga", 0.8333, 0.1667, 0.2329], ["N", 0.1667, 0.6667, 0.2473], ["N", 0.3333, 1.0, 0.2473], ["N", 0.1667, 0.1667, 0.2473], ["N", 0.3333, 0.5, 0.2473], ["N", 0.5, 0.8333, 0.2473], ["N", 0.5, 0.3333, 0.2473], ["N", 0.6667, 0.6667, 0.2473], ["N", 0.8333, 1.0, 0.2473], ["N", 0.6667, 0.1667, 0.2473], ["N", 0.8333, 0.5, 0.2473], ["N", 0.0, 0.8333, 0.2473], ["N", 1.0, 0.3333, 0.2473], ["H", 0.3333, 1.0, 0.2701], ["H", 0.1667, 0.1667, 0.2701], ["H", 0.3333, 0.5, 0.2701], ["H", 0.5, 0.8333, 0.2701], ["H", 0.6667, 0.6667, 0.2701], ["H", 0.6667, 0.1667, 0.2701], ["H", 0.8333, 0.5, 0.2701], ["H", 0.0, 0.8333, 0.2701], ["H", 1.0, 0.3333, 0.2701], ["O", 0.1548, 0.3616, 0.6688], ["O", 0.8727, 0.3627, 0.726], ["N", 0.3308, 0.3676, 0.8278], ["Hf", 0.7385, 0.9917, 0.8057], ["N", 0.5457, 0.8857, 0.779], ["Hf", 0.885, 0.5967, 0.8226], ["O", 0.0995, 0.3564, 0.8495], ["N", 0.2689, 0.2632, 0.895], ["Hf", 0.1716, 0.6706, 0.9378], ["O", 0.8349, 0.9053, 0.7833], ["O", 0.8186, 0.4308, 0.7915], ["O", 0.9948, 0.1641, 0.9058], ["Hf", 0.657, 0.5193, 0.9361], ["O", 0.6905, 0.1984, 0.8505], ["Hf", 0.0829, 0.8893, 0.7057], ["O", 0.7465, 0.1701, 0.7923], ["Hf", 0.5561, 0.7257, 0.8793], ["O", 0.1636, 0.8142, 0.9598], ["Hf", 0.0949, 0.184, 0.8659], ["O", 0.9395, 0.3943, 0.8997], ["Hf", 0.8252, 0.7195, 0.7579], ["N", 0.9735, 0.6791, 0.7283], ["O", 0.5487, 0.3846, 0.7911], ["O", 0.6768, 0.8214, 0.6686], ["O", 0.179, 0.8388, 0.6719], ["N", 0.3332, 0.6596, 0.957], ["O", 0.5959, 0.892, 0.8404], ["Hf", 0.991, 0.9277, 0.8156], ["O", 0.3646, 0.918, 0.8465], ["O", 0.6711, 0.864, 0.9601], ["O", 0.1572, 0.724, 0.8931], ["O", 0.7589, 0.6688, 0.8093], ["O", 0.4789, 0.9918, 0.6651], ["Hf", 0.3147, 0.1911, 0.8076], ["Hf", 0.4297, 0.9864, 0.7586], ["Hf", 0.5414, 0.0263, 0.872], ["O", 0.3076, 0.307, 0.7663], ["O", 0.4572, 0.127, 0.7906], ["O", 0.4956, 0.4919, 0.9626], ["Hf", 0.9107, 0.3366, 0.7683], ["O", 0.8478, 0.1357, 0.6705], ["Ta", 0.5227, 0.1606, 0.692], ["O", 0.5742, 0.349, 0.9018], ["O", 0.3661, 0.6698, 0.8639], ["O", 0.3303, 0.6753, 0.6693], ["Hf", 0.5022, 0.3966, 0.7471], ["Hf", 0.8211, 0.9649, 0.6985], ["N", 0.9867, 0.7847, 0.8513], ["Hf", 0.383, 0.7719, 0.8192], ["O", 0.2847, 0.8271, 0.7878], ["Hf", 0.8446, 0.5152, 0.6983], ["O", 0.8371, 0.1787, 0.9588], ["N", 0.3326, 0.6855, 0.7298], ["Hf", 0.1973, 0.4387, 0.8076], ["Hf", 0.6363, 0.2719, 0.8132], ["N", 0.7997, 0.6353, 0.6714], ["N", 0.1708, 0.315, 0.9553], ["Hf", 0.768, 0.3757, 0.8813], ["Ta", 0.9129, 0.7794, 0.8907], ["O", 0.1267, 0.0587, 0.7839], ["Hf", 0.1107, 0.1808, 0.7488], ["Hf", 0.1301, 0.5447, 0.8704], ["O", 0.0122, 0.0203, 0.96], ["Hf", 0.537, 0.5474, 0.8096], ["O", 0.0889, 0.5164, 0.773], ["Hf", 0.3528, 0.8419, 0.6968], ["N", 0.3951, 0.6092, 0.794], ["O", 0.6976, 0.5376, 0.7268], ["O", 0.8179, 0.5805, 0.902], ["O", 0.1814, 0.6032, 0.826], ["O", 0.6447, 0.7918, 0.7234], ["O", 0.7704, 0.8177, 0.8876], ["N", 0.2475, 0.8897, 0.7313], ["O", 0.6631, 0.1691, 0.9075], ["O", 0.5718, 0.9009, 0.9004], ["Hf", 0.0018, 0.3183, 0.9334], ["O", 0.3747, 0.163, 0.671], ["O", 0.5138, 0.5688, 0.909], ["O", 0.9084, 0.036, 0.8356], ["O", 0.6431, 0.3459, 0.9576], ["O", 0.0172, 0.4945, 0.958], ["O", 0.9937, 0.7467, 0.7866], ["O", 0.1905, 0.4966, 0.9105], ["O", 0.4957, 0.2311, 0.7304], ["O", 0.9846, 0.4775, 0.673], ["O", 0.4587, 0.2225, 0.8433], ["O", 0.1599, 0.0868, 0.7194], ["Ta", 0.1549, 0.1282, 0.9331], ["O", 0.9412, 0.5032, 0.8536], ["Hf", 0.2085, 0.9344, 0.8707], ["Hf", 0.3011, 0.5149, 0.6968], ["N", 0.6831, 0.3168, 0.6751], ["O", 0.5237, 0.0328, 0.9584], ["O", 0.6999, 0.4417, 0.8429], ["O", 0.0397, 0.2676, 0.785], ["N", 0.5257, 0.0094, 0.7187], ["Hf", 0.636, 0.6398, 0.6916], ["Hf", 0.9758, 0.3041, 0.6956], ["Hf", 0.3406, 0.4986, 0.938], ["O", 0.3896, 0.0399, 0.897], ["O", 0.9155, 0.1347, 0.7275], ["O", 0.45, 0.5142, 0.7216], ["O", 0.9756, 0.9658, 0.6729], ["N", 0.0781, 0.9497, 0.9038], ["N", 0.1716, 0.0619, 0.8415], ["Hf", 0.1307, 0.7081, 0.7576], ["O", 0.8986, 0.8674, 0.7262], ["N", 0.3183, 0.1509, 0.9544], ["Ta", 0.4928, 0.7218, 0.7545], ["O", 0.4671, 0.5198, 0.6672], ["Hf", 0.4414, 0.3661, 0.8689], ["Hf", 0.6735, 0.0118, 0.938], ["Hf", 0.492, 0.1733, 0.9325], ["O", 0.8063, 0.6608, 0.9592], ["O", 0.1449, 0.3686, 0.7244], ["O", 0.6046, 0.6235, 0.7665], ["O", 0.5617, 0.5792, 0.8536]]}, "structure_after_r2scan": {"lattice_angstrom": [[9.567, 5.524, 0.0], [-9.567, 5.524, 0.0], [0.0, 0.0, 44.602]], "sites_fractional": [["Ga", 0.9987, 0.4982, 0.63], ["Ga", 0.1672, 0.833, 0.6302], ["Ga", 0.9981, 0.9944, 0.6313], ["Ga", 0.1639, 0.3331, 0.6278], ["Ga", 0.3313, 0.6647, 0.6275], ["Ga", 0.339, 0.1659, 0.6306], ["Ga", 0.495, 0.4997, 0.6255], ["Ga", 0.6662, 0.8302, 0.6283], ["Ga", 0.4973, 0.9977, 0.6248], ["Ga", 0.6708, 0.3336, 0.6325], ["Ga", 0.8292, 0.6623, 0.6296], ["Ga", 0.8307, 0.1595, 0.6287], ["N", 0.1636, 0.6652, 0.6151], ["N", 0.329, 0.9983, 0.6135], ["N", 0.1674, 0.1642, 0.6173], ["N", 0.3271, 0.4978, 0.6126], ["N", 0.5002, 0.83, 0.6139], ["N", 0.5032, 0.334, 0.6156], ["N", 0.6655, 0.6654, 0.6134], ["N", 0.8345, 0.9961, 0.6147], ["N", 0.6681, 0.1664, 0.6147], ["N", 0.8333, 0.4973, 0.6151], ["N", 0.999, 0.8303, 0.6158], ["N", 0.9948, 0.3298, 0.6147], ["Ga", 0.1655, 0.6666, 0.5712], ["Ga", 0.3316, 0.9997, 0.5704], ["Ga", 0.1669, 0.1657, 0.572], ["Ga", 0.3323, 0.4999, 0.5698], ["Ga", 0.5004, 0.8324, 0.5703], ["Ga", 0.5011, 0.3328, 0.5715], ["Ga", 0.6674, 0.667, 0.5704], ["Ga", 0.8339, 0.9996, 0.571], ["Ga", 0.668, 0.1682, 0.571], ["Ga", 0.833, 0.4993, 0.5715], ["Ga", 0.9999, 0.8329, 0.5717], ["Ga", 0.999, 0.3334, 0.571], ["N", 0.0, 0.5, 0.5565], ["N", 0.1667, 0.8333, 0.5565], ["N", 0.0, 0.0, 0.5565], ["N", 0.1667, 0.3333, 0.5565], ["N", 0.3333, 0.6667, 0.5565], ["N", 0.3333, 0.1667, 0.5565], ["N", 0.5, 0.5, 0.5565], ["N", 0.6667, 0.8333, 0.5565], ["N", 0.5, 0.0, 0.5565], ["N", 0.6667, 0.3333, 0.5565], ["N", 0.8333, 0.6667, 0.5565], ["N", 0.8333, 0.1667, 0.5565], ["Ga", 0.0, 0.5, 0.5126], ["Ga", 0.1667, 0.8333, 0.5126], ["Ga", 0.0, 0.0, 0.5126], ["Ga", 0.1667, 0.3333, 0.5126], ["Ga", 0.3333, 0.6667, 0.5126], ["Ga", 0.3333, 0.1667, 0.5126], ["Ga", 0.5, 0.5, 0.5126], ["Ga", 0.6667, 0.8333, 0.5126], ["Ga", 0.5, 0.0, 0.5126], ["Ga", 0.6667, 0.3333, 0.5126], ["Ga", 0.8333, 0.6667, 0.5126], ["Ga", 0.8333, 0.1667, 0.5126], ["N", 0.1667, 0.6667, 0.4982], ["N", 0.3333, 1.0, 0.4982], ["N", 0.1667, 0.1667, 0.4982], ["N", 0.3333, 0.5, 0.4982], ["N", 0.5, 0.8333, 0.4982], ["N", 0.5, 0.3333, 0.4982], ["N", 0.6667, 0.6667, 0.4982], ["N", 0.8333, 1.0, 0.4982], ["N", 0.6667, 0.1667, 0.4982], ["N", 0.8333, 0.5, 0.4982], ["N", 0.0, 0.8333, 0.4982], ["N", 1.0, 0.3333, 0.4982], ["Ga", 0.1667, 0.6667, 0.4544], ["Ga", 0.3333, 1.0, 0.4544], ["Ga", 0.1667, 0.1667, 0.4544], ["Ga", 0.3333, 0.5, 0.4544], ["Ga", 0.5, 0.8333, 0.4544], ["Ga", 0.5, 0.3333, 0.4544], ["Ga", 0.6667, 0.6667, 0.4544], ["Ga", 0.8333, 1.0, 0.4544], ["Ga", 0.6667, 0.1667, 0.4544], ["Ga", 0.8333, 0.5, 0.4544], ["Ga", 0.0, 0.8333, 0.4544], ["Ga", 1.0, 0.3333, 0.4544], ["N", 0.0, 0.5, 0.44], ["N", 0.1667, 0.8333, 0.44], ["N", 0.0, 0.0, 0.44], ["N", 0.1667, 0.3333, 0.44], ["N", 0.3333, 0.6667, 0.44], ["N", 0.3333, 0.1667, 0.44], ["N", 0.5, 0.5, 0.44], ["N", 0.6667, 0.8333, 0.44], ["N", 0.5, 0.0, 0.44], ["N", 0.6667, 0.3333, 0.44], ["N", 0.8333, 0.6667, 0.44], ["N", 0.8333, 0.1667, 0.44], ["Ga", 0.0, 0.5, 0.3961], ["Ga", 0.1667, 0.8333, 0.3961], ["Ga", 0.0, 0.0, 0.3961], ["Ga", 0.1667, 0.3333, 0.3961], ["Ga", 0.3333, 0.6667, 0.3961], ["Ga", 0.3333, 0.1667, 0.3961], ["Ga", 0.5, 0.5, 0.3961], ["Ga", 0.6667, 0.8333, 0.3961], ["Ga", 0.5, 0.0, 0.3961], ["Ga", 0.6667, 0.3333, 0.3961], ["Ga", 0.8333, 0.6667, 0.3961], ["Ga", 0.8333, 0.1667, 0.3961], ["N", 0.1667, 0.6667, 0.3818], ["N", 0.3333, 1.0, 0.3818], ["N", 0.1667, 0.1667, 0.3818], ["N", 0.3333, 0.5, 0.3818], ["N", 0.5, 0.8333, 0.3818], ["N", 0.5, 0.3333, 0.3818], ["N", 0.6667, 0.6667, 0.3818], ["N", 0.8333, 1.0, 0.3818], ["N", 0.6667, 0.1667, 0.3818], ["N", 0.8333, 0.5, 0.3818], ["N", 0.0, 0.8333, 0.3818], ["N", 1.0, 0.3333, 0.3818], ["H", 0.3333, 1.0, 0.3589], ["H", 0.1667, 0.1667, 0.3589], ["H", 0.3333, 0.5, 0.3589], ["H", 0.5, 0.8333, 0.3589], ["H", 0.6667, 0.6667, 0.3589], ["H", 0.6667, 0.1667, 0.3589], ["H", 0.8333, 0.5, 0.3589], ["H", 0.0, 0.8333, 0.3589], ["H", 1.0, 0.3333, 0.3589], ["Ga", 0.0041, 0.5027, 0.0002], ["Ga", 0.1673, 0.8349, 0.0003], ["Ga", 0.0015, 0.0035, 0.0003], ["Ga", 0.1694, 0.3317, 0.9984], ["Ga", 0.3366, 0.6701, 0.9989], ["Ga", 0.3317, 0.167, 0.998], ["Ga", 0.5003, 0.5009, 0.0035], ["Ga", 0.6678, 0.8358, 0.0005], ["Ga", 0.5007, 0.0031, 0.001], ["Ga", 0.6675, 0.3387, 0.9999], ["Ga", 0.8348, 0.6719, 0.9997], ["Ga", 0.837, 0.1701, 0.0014], ["N", 0.1688, 0.6683, 0.0148], ["N", 0.3347, 0.0028, 0.0139], ["N", 0.1695, 0.1684, 0.0147], ["N", 0.3321, 0.5008, 0.0147], ["N", 0.5011, 0.8373, 0.0145], ["N", 0.499, 0.3314, 0.0147], ["N", 0.6679, 0.6703, 0.0151], ["N", 0.8352, 0.0031, 0.0148], ["N", 0.6695, 0.1719, 0.0139], ["N", 0.8361, 0.5032, 0.0135], ["N", 0.0008, 0.8363, 0.0141], ["N", 0.0039, 0.3355, 0.0141], ["Ga", 0.1673, 0.6669, 0.0581], ["Ga", 0.3333, 0.0007, 0.0579], ["Ga", 0.1676, 0.1674, 0.058], ["Ga", 0.332, 0.4999, 0.0581], ["Ga", 0.4996, 0.8334, 0.0581], ["Ga", 0.4991, 0.3319, 0.0583], ["Ga", 0.6673, 0.6677, 0.0586], ["Ga", 0.8338, 0.0003, 0.0583], ["Ga", 0.6671, 0.1676, 0.0581], ["Ga", 0.8339, 0.5006, 0.0578], ["Ga", 0.0001, 0.8338, 0.0579], ["Ga", 0.0014, 0.334, 0.058], ["N", 0.0, 0.5, 0.0726], ["N", 0.1667, 0.8333, 0.0726], ["N", 0.0, 0.0, 0.0726], ["N", 0.1667, 0.3333, 0.0726], ["N", 0.3333, 0.6667, 0.0726], ["N", 0.3333, 0.1667, 0.0726], ["N", 0.5, 0.5, 0.0726], ["N", 0.6667, 0.8333, 0.0726], ["N", 0.5, 0.0, 0.0726], ["N", 0.6667, 0.3333, 0.0726], ["N", 0.8333, 0.6667, 0.0726], ["N", 0.8333, 0.1667, 0.0726], ["Ga", 0.0, 0.5, 0.1165], ["Ga", 0.1667, 0.8333, 0.1165], ["Ga", 0.0, 0.0, 0.1165], ["Ga", 0.1667, 0.3333, 0.1165], ["Ga", 0.3333, 0.6667, 0.1165], ["Ga", 0.3333, 0.1667, 0.1165], ["Ga", 0.5, 0.5, 0.1165], ["Ga", 0.6667, 0.8333, 0.1165], ["Ga", 0.5, 0.0, 0.1165], ["Ga", 0.6667, 0.3333, 0.1165], ["Ga", 0.8333, 0.6667, 0.1165], ["Ga", 0.8333, 0.1667, 0.1165], ["N", 0.1667, 0.6667, 0.1308], ["N", 0.3333, 1.0, 0.1308], ["N", 0.1667, 0.1667, 0.1308], ["N", 0.3333, 0.5, 0.1308], ["N", 0.5, 0.8333, 0.1308], ["N", 0.5, 0.3333, 0.1308], ["N", 0.6667, 0.6667, 0.1308], ["N", 0.8333, 1.0, 0.1308], ["N", 0.6667, 0.1667, 0.1308], ["N", 0.8333, 0.5, 0.1308], ["N", 0.0, 0.8333, 0.1308], ["N", 1.0, 0.3333, 0.1308], ["Ga", 0.1667, 0.6667, 0.1747], ["Ga", 0.3333, 1.0, 0.1747], ["Ga", 0.1667, 0.1667, 0.1747], ["Ga", 0.3333, 0.5, 0.1747], ["Ga", 0.5, 0.8333, 0.1747], ["Ga", 0.5, 0.3333, 0.1747], ["Ga", 0.6667, 0.6667, 0.1747], ["Ga", 0.8333, 1.0, 0.1747], ["Ga", 0.6667, 0.1667, 0.1747], ["Ga", 0.8333, 0.5, 0.1747], ["Ga", 0.0, 0.8333, 0.1747], ["Ga", 1.0, 0.3333, 0.1747], ["N", 0.0, 0.5, 0.189], ["N", 0.1667, 0.8333, 0.189], ["N", 0.0, 0.0, 0.189], ["N", 0.1667, 0.3333, 0.189], ["N", 0.3333, 0.6667, 0.189], ["N", 0.3333, 0.1667, 0.189], ["N", 0.5, 0.5, 0.189], ["N", 0.6667, 0.8333, 0.189], ["N", 0.5, 0.0, 0.189], ["N", 0.6667, 0.3333, 0.189], ["N", 0.8333, 0.6667, 0.189], ["N", 0.8333, 0.1667, 0.189], ["Ga", 0.0, 0.5, 0.2329], ["Ga", 0.1667, 0.8333, 0.2329], ["Ga", 0.0, 0.0, 0.2329], ["Ga", 0.1667, 0.3333, 0.2329], ["Ga", 0.3333, 0.6667, 0.2329], ["Ga", 0.3333, 0.1667, 0.2329], ["Ga", 0.5, 0.5, 0.2329], ["Ga", 0.6667, 0.8333, 0.2329], ["Ga", 0.5, 0.0, 0.2329], ["Ga", 0.6667, 0.3333, 0.2329], ["Ga", 0.8333, 0.6667, 0.2329], ["Ga", 0.8333, 0.1667, 0.2329], ["N", 0.1667, 0.6667, 0.2473], ["N", 0.3333, 1.0, 0.2473], ["N", 0.1667, 0.1667, 0.2473], ["N", 0.3333, 0.5, 0.2473], ["N", 0.5, 0.8333, 0.2473], ["N", 0.5, 0.3333, 0.2473], ["N", 0.6667, 0.6667, 0.2473], ["N", 0.8333, 1.0, 0.2473], ["N", 0.6667, 0.1667, 0.2473], ["N", 0.8333, 0.5, 0.2473], ["N", 0.0, 0.8333, 0.2473], ["N", 1.0, 0.3333, 0.2473], ["H", 0.3333, 1.0, 0.2701], ["H", 0.1667, 0.1667, 0.2701], ["H", 0.3333, 0.5, 0.2701], ["H", 0.5, 0.8333, 0.2701], ["H", 0.6667, 0.6667, 0.2701], ["H", 0.6667, 0.1667, 0.2701], ["H", 0.8333, 0.5, 0.2701], ["H", 0.0, 0.8333, 0.2701], ["H", 1.0, 0.3333, 0.2701], ["O", 0.1551, 0.3632, 0.6683], ["O", 0.8782, 0.3746, 0.7256], ["N", 0.3366, 0.3767, 0.8279], ["Hf", 0.7452, 0.0069, 0.8065], ["N", 0.5538, 0.8972, 0.7795], ["Hf", 0.8869, 0.6064, 0.8222], ["O", 0.106, 0.368, 0.8491], ["N", 0.275, 0.2738, 0.8953], ["Hf", 0.1737, 0.6735, 0.9372], ["O", 0.8348, 0.9148, 0.7846], ["O", 0.8276, 0.4414, 0.7917], ["O", 0.9988, 0.1727, 0.9049], ["Hf", 0.6601, 0.5246, 0.9358], ["O", 0.6968, 0.2067, 0.8503], ["Hf", 0.1026, 0.9119, 0.7061], ["O", 0.7532, 0.1823, 0.7911], ["Hf", 0.5611, 0.7335, 0.8784], ["O", 0.1671, 0.8158, 0.9599], ["Hf", 0.1012, 0.195, 0.8653], ["O", 0.944, 0.4053, 0.8998], ["Hf", 0.8242, 0.7391, 0.7562], ["N", 0.9751, 0.702, 0.7286], ["O", 0.5518, 0.3863, 0.7908], ["O", 0.6801, 0.8252, 0.6703], ["O", 0.1826, 0.8437, 0.6721], ["N", 0.3351, 0.6617, 0.9567], ["O", 0.6015, 0.9022, 0.8407], ["Hf", 0.9976, 0.9401, 0.8158], ["O", 0.3683, 0.9237, 0.847], ["O", 0.6714, 0.8687, 0.9603], ["O", 0.1591, 0.7327, 0.8928], ["O", 0.7591, 0.6714, 0.8061], ["O", 0.4845, 0.9935, 0.6653], ["Hf", 0.3223, 0.1988, 0.8076], ["Hf", 0.4439, 0.0029, 0.7573], ["Hf", 0.5476, 0.0348, 0.8719], ["O", 0.313, 0.3106, 0.7662], ["O", 0.464, 0.1315, 0.7923], ["O", 0.4981, 0.4978, 0.9621], ["Hf", 0.9202, 0.3504, 0.7676], ["O", 0.853, 0.1385, 0.6705], ["Ta", 0.5294, 0.1613, 0.6918], ["O", 0.5799, 0.3553, 0.9019], ["O", 0.3693, 0.6753, 0.8638], ["O", 0.3234, 0.6725, 0.6689], ["Hf", 0.5053, 0.3913, 0.7464], ["Hf", 0.8322, 0.9721, 0.6995], ["N", 0.9861, 0.7943, 0.8515], ["Hf", 0.3898, 0.7845, 0.8185], ["O", 0.295, 0.8417, 0.7872], ["Hf", 0.8551, 0.5287, 0.6996], ["O", 0.8418, 0.1825, 0.9585], ["N", 0.3633, 0.6901, 0.7274], ["Hf", 0.2048, 0.4499, 0.8073], ["Hf", 0.6431, 0.2809, 0.813], ["N", 0.7985, 0.6352, 0.671], ["N", 0.1741, 0.3217, 0.9551], ["Hf", 0.7745, 0.3855, 0.8806], ["Ta", 0.9175, 0.788, 0.8913], ["O", 0.133, 0.0665, 0.7838], ["Hf", 0.1129, 0.1788, 0.7479], ["Hf", 0.1355, 0.5544, 0.8696], ["O", 0.0172, 0.0281, 0.9597], ["Hf", 0.5393, 0.5499, 0.8087], ["O", 0.0942, 0.5358, 0.7712], ["Hf", 0.3612, 0.842, 0.697], ["N", 0.4023, 0.6204, 0.7935], ["O", 0.7022, 0.5356, 0.7266], ["O", 0.8206, 0.5878, 0.9019], ["O", 0.1883, 0.6149, 0.8251], ["O", 0.6837, 0.79, 0.7264], ["O", 0.7757, 0.8276, 0.8886], ["N", 0.2592, 0.8945, 0.7309], ["O", 0.6689, 0.1752, 0.9075], ["O", 0.5733, 0.9067, 0.9003], ["Hf", 0.0047, 0.3232, 0.9326], ["O", 0.3818, 0.1645, 0.6708], ["O", 0.5171, 0.572, 0.9076], ["O", 0.9176, 0.0528, 0.8358], ["O", 0.6466, 0.3522, 0.9578], ["O", 0.021, 0.4981, 0.9582], ["O", 0.0002, 0.7664, 0.7878], ["O", 0.1937, 0.5049, 0.9101], ["O", 0.5022, 0.2188, 0.7324], ["O", 0.9871, 0.485, 0.6726], ["O", 0.4649, 0.2337, 0.8439], ["O", 0.1918, 0.115, 0.7179], ["Ta", 0.1609, 0.1331, 0.9325], ["O", 0.9465, 0.5133, 0.8529], ["Hf", 0.2155, 0.9421, 0.8709], ["Hf", 0.3064, 0.5138, 0.6965], ["N", 0.688, 0.3178, 0.6754], ["O", 0.5284, 0.0388, 0.9584], ["O", 0.7048, 0.452, 0.8427], ["O", 0.0501, 0.2838, 0.7842], ["N", 0.5396, 0.0075, 0.7183], ["Hf", 0.6372, 0.6374, 0.6912], ["Hf", 0.9791, 0.3112, 0.6951], ["Hf", 0.3428, 0.5017, 0.9368], ["O", 0.3952, 0.0485, 0.897], ["O", 0.9208, 0.1469, 0.727], ["O", 0.452, 0.4936, 0.7181], ["O", 0.9829, 0.9696, 0.6734], ["N", 0.0857, 0.9588, 0.9042], ["N", 0.1769, 0.0706, 0.8417], ["Hf", 0.1277, 0.7272, 0.7601], ["O", 0.942, 0.9207, 0.7312], ["N", 0.3236, 0.1571, 0.9545], ["Ta", 0.507, 0.7322, 0.7559], ["O", 0.4704, 0.5309, 0.6652], ["Hf", 0.4489, 0.3791, 0.8692], ["Hf", 0.6767, 0.0157, 0.9376], ["Hf", 0.4977, 0.1797, 0.9323], ["O", 0.8091, 0.6647, 0.9592], ["O", 0.1477, 0.3757, 0.724], ["O", 0.5982, 0.6163, 0.7649], ["O", 0.5717, 0.5939, 0.852]]}, "definitions": "The barrier for holes is the channel's valence edge less the insulator's, and that for electrons is the insulator's conduction edge less the channel's. By our own rule, the glass's valence edge passes over one filled level for every 20 anions, which in oxides usually puts it 0.2 to 0.7 eV under the highest, and with nitrogen can put it further. Its conduction edge passes over up to as many empty levels that are spread over fewer than ten atoms.", "run_times": ["r²SCAN and HSE06 on the channel's crystal (4 atoms): 11 s on 16 vCPUs (Intel Xeon).", "melt, quench and vibrations of the glass with PET-MAD, 6 runs (100 atoms): 793 to 1,960 s each on 4 vCPUs (AMD EPYC, Intel Xeon).", "r²SCAN relaxation of the glass in the DFT code, 6 runs (100 atoms): 188 to 767 s each on 16 vCPUs (AMD EPYC).", "levels of the glass in the DFT code, once with HSE06 and twice with dielectric-dependent PBE0, 6 runs (100 atoms): 461 to 611 s each on 16 vCPUs (AMD EPYC, Intel Xeon).", "melt and quench of the insulator on the channel with PET-MAD, 10 runs (285 atoms): 1,382 to 2,655 s each on 16 vCPUs (AMD EPYC).", "r²SCAN relaxation of the stack in the DFT code, 10 runs (375 atoms): 460 to 937 s each on 16 vCPUs (AMD EPYC, Intel Xeon)."]}